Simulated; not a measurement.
{"material": "amorphous Al₀.₆B₀.₄O₀.₃₃N₀.₇₈ on Si", "family": "amorphous insulators on silicon, germanium and other cubic channels", "design": {"channel": "Si", "host": "Al", "guest": "B", "share": 0.4, "nitrogen": 0.7}, "what": "band alignment of amorphous Al₀.₆B₀.₄O₀.₃₃N₀.₇₈ and Si(001), as the mean of 10 stacks", "method": "A stack is periodic, with two abrupt interfaces on Si(001), and has no native oxide, interlayer, hydrogen or fixed charge. The insulator has just enough extra anions to take the electrons of the faces' cut bonds. The insulator was melted and quenched between the faces by the learned potential PET-MAD, with every mass set to 25 u, under restraints that keep the channel whole, its back bonds free of anions, the anions apart and the film unpolarised. Then r²SCAN relaxed it for up to about eight steps at one k-point, with the channel's inner planes held, and lined up the two sides by the potentials at their atoms. The insulator's edges are medians over 6 cells of the glass alone, which PET-MAD quenched and r²SCAN relaxed. They are from PBE0 with 1/ε∞ of exact exchange, in one snapshot of PET-MAD's zero-point and 300 K vibrations. The channel's edges are HSE06's at r²SCAN's lattice, with the valence edge raised as spin–orbit coupling raises r²SCAN's. The code is our DFT code, but for the channel's lattice and spin–orbit shift and the glass's ε∞, which are VASP's. The optical permittivity is from r²SCAN in VASP.", "check_against_measurements": {"summary": "This method failed its check, against internal photoemission from one group on 12 channels and photoemission from seven groups on silicon. Between channels, a change in the insulator's conduction edge over the channel's valence edge was 0.68 eV off (root mean square), where 0.5 was allowed and predicting no change gives 0.70. A change of insulator was 0.69 eV off for electrons, against 0.64, and 0.87 for holes, against 0.92. Without silica, both were about twice as far off as predicting no change. Against internal photoemission, the conduction edges of insulators other than silica lay 0.5 eV too low on silicon, on average, and 0.5 eV too high on germanium. Barriers for holes were 0.7 eV too high on average, and Al₂O₃'s and HfO₂'s on silicon 0.9 to 2.3 eV too high. Nine of the alloy channels weren't compared, SiGe among them. The channel's gap, which the barrier for electrons subtracts, is unchecked, as are the density, the permittivity and the bonds.", "properties": {}}, "caveats": ["The potential feels no long-range field, and it sets where the ions near the interface end up, and so the interface's dipole. Melting eight pairs again in r²SCAN moved their mean barriers by up to 0.7 eV, and the standard errors leave that out.", "A stack has a gap if r²SCAN gives it over 0.3 eV at its one k-point. The others are averaged in, and the mean is unsound if they are the majority.", "By our own rule, a cell is partly crystallised if its cations' strongest Bragg peak is over half a perfect crystal's. Glassy ones have 0.15 to 0.4 of it, and some lie between.", "The hybrid's gaps of these glasses can miss those of real films by about 2 eV either way. Silica's is 9.9 eV against a measured 8.9 (Afanas'ev and Stesmans, 2000)."], "why_null": "On silicon, melts by this potential put the conduction edges of Al₂O₃, AlN and ZrO₂ 0.9 to 1.7 eV below those from internal photoemission, so such melts' barriers are left null where the cations are mostly Al or mostly Zr.", "against_photoemission": "This very pair wasn't compared. In the check's AlN on Si, the insulator's conduction edge over the channel's valence edge is 1.70 eV below one group's measured value, and the barrier for holes is 0.53 eV below what follows from that group's gap of the insulator. Nitrogen moves the valence edge, and this design may miss by another amount.", "percent_of_stacks_with_a_gap": 70.0, "channel_gap_ev": 1.117, "values": {"electron_barrier_ev": null, "hole_barrier_ev": null, "insulator_gap_ev": 5.069, "density_g_cm3": 2.489, "optical_permittivity": 3.392}, "standard_errors_of_sampling": {"electron_barrier_ev": null, "hole_barrier_ev": null, "insulator_gap_ev": 0.075, "density_g_cm3": 0.044, "optical_permittivity": 0.059}, "standard_deviation_between_stacks_ev": 0.595, "with_the_glass_edges_from": {"r2scan": {"electron_barrier_ev": null, "hole_barrier_ev": null}, "hse06": {"electron_barrier_ev": null, "hole_barrier_ev": null}, "dielectric_dependent_pbe0_at_rest": {"electron_barrier_ev": null, "hole_barrier_ev": null}}, "partly_crystallised_but_counted_with_the_rest": {"stacks": "0 of 10", "cells_of_the_glass": "0 of 6"}, "definitions": "The barrier for holes is the channel's valence edge less the insulator's, and that for electrons is the insulator's conduction edge less the channel's. By our own rule, the glass's valence edge passes over one filled level for every 20 anions, which in oxides usually puts it 0.2 to 0.7 eV under the highest, and with nitrogen can put it further. Its conduction edge passes over up to as many empty levels that are spread over fewer than ten atoms.", "run_times": ["r²SCAN and HSE06 on the channel's crystal in our DFT code (8 atoms): 26 s on 16 vCPUs (Intel Xeon).", "melt, quench and vibrations of the glass with PET-MAD, 6 runs (137 atoms): 3,500 to 3,659 s each on 4 vCPUs (AMD EPYC).", "r²SCAN relaxation of the glass in our DFT code, 6 runs (137 atoms): 143 to 413 s each on 16 vCPUs (AMD EPYC, Intel Xeon).", "levels of the glass in our DFT code, once with HSE06 and twice with dielectric-dependent PBE0, 6 runs (137 atoms): 150 to 351 s each on 16 vCPUs (AMD EPYC, Intel Xeon).", "melt and quench of the insulator on the channel with PET-MAD, 10 runs (258 atoms): 602 to 1,133 s each on 16 vCPUs (AMD EPYC, Intel Xeon).", "r²SCAN relaxation of the stack in our DFT code, 10 runs (258 atoms): 82 to 277 s each on 16 vCPUs (AMD EPYC, Intel Xeon)."]}